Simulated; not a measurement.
{"formula": "Al2VBr8", "space_group": "C2/c", "property": "magnetic ground state among collinear orders", "method": {"name": "r²SCAN+U+rVV10 (U = 1 eV on V)", "program": "dft", "known_error": "On oxides and halides with a U in our tests, it told rightly whether a magnet has a net moment or is an antiferromagnet in 158 of 184, missed measured ordered moments by 0.3 μB on average, and gave an order to 10 of 11 that really have none. Its competing phases and elements may have used any of our builds. Put on one zero, their energies agreed within 0.13 meV per atom in nine of ten, but about one magnetic run in fifty ended in another state."}, "notes": ["The moments are spins alone, and a site's is that within a sphere whose radius is about 0.4 of its atom's shortest bond.", "In our tests on five chlorides and bromides, the gap in r²SCAN with a U was up to 1.5 eV too narrow."], "caution": "Some of these results are doubtful; see the notes after them.", "structure": {"cell": {"a": 18.051, "b": 7.9, "c": 12.342, "beta": 131.64}, "sites": [["Al", "8f", 0.0877, 0.2532, 0.0326], ["V", "4e", 0, 1.007, 0.25], ["Br", "8f", 0.0734, 0.231, 0.6923], ["Br", "8f", 0.0884, 0.2543, 0.2228], ["Br", "8f", 0.1596, 0.0083, 0.0298], ["Br", "8f", 0.166, 0.4899, 0.0521]], "relaxed_in": "r²SCAN+U+rVV10 (U = 1 eV on V)", "starting_structure": "a guess, made by putting other elements into another crystal's structure, and relaxing or resizing it with learned potentials"}, "values": {"magnetic_order": "antiferromagnetic", "kind_of_order_is_decided_in_this_method": true, "net_moment_μB_per_formula_unit": 0.0, "site_moments_μB": {"V": [2.59, -2.59]}, "list_of_orders": [{"order": "spins opposed in all of the V–V pairs at 6.17 Å and half at 7.76 Å", "energy_meV_per_magnetic_atom": -0.8}, {"order": "the ground state's order (spins opposed in all of the V–V pairs at 6.17 Å and all at 7.76 Å)", "energy_meV_per_magnetic_atom": -0.8}, {"order": "spins opposed in all of the V–V pairs at 6.17 Å and none at 7.76 Å", "energy_meV_per_magnetic_atom": -0.6}, {"order": "spins opposed in half of the V–V pairs at 6.17 Å and all at 7.76 Å", "energy_meV_per_magnetic_atom": -0.4}, {"order": "parallel spins", "energy_meV_per_magnetic_atom": 0}]}, "ground_state": {"method": "r²SCAN+U+rVV10", "program": "dft", "energy_above_hull_meV_per_atom": 0}, "notes_on_the_results": {"notes": ["By their coarse meshes of k-points, the list's energies can be several meV off.", "The lowest orders that were compared lie within 1 meV per magnetic atom of each other, so in this method the crystal would order only below about 10 K, if at all, unless other pairs of spins couple more strongly.", "Spins are opposed in all of the V–V pairs at 6.17 Å and in all at 7.76 Å. The spins form alternating (001) layers, 4.6 Å apart. With its spins parallel, the net moment is 3.00 μB per formula unit, which counts the spin outside the spheres too.", "This is the lowest state found from 15 collinear starts. The list's distances and energies, per V, are from rougher runs with fewer k-points, on the structure relaxed from parallel spins. With the full k-points, and relaxed only where that promised a gain, this state lies 0.8 meV per V below parallel spins. Relaxing this order promised next to no gain, so its structure is the one to which the parallel start relaxed. The list leaves out further states, from −0.4 up."]}}